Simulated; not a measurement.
{"subject": "InP with O on 3.7% of the P sites (7.3×10²⁰ cm⁻³)", "series": ["Dopants on 3.7% of the P sites of InP (7.3×10²⁰ cm⁻³)", "O on P in InP"], "host": {"name": "InP", "space_group": "F-43m", "conventional_vectors_ang": {"a": [5.886, 0.0, 0.0], "b": [0.0, 5.886, 0.0], "c": [0.0, 0.0, 5.886]}, "about": "Its lattice was relaxed beforehand in our DFT code, with r²SCAN+rVV10.", "conduction_edge_at": "Γ", "valence_edge_at": "Γ"}, "cell": {"about": "One neutral dopant in a periodic cell with the undoped lattice, so the dopants form an ordered array, all of them substitutional, with no pairs, clusters or compensating defects. It doesn't show whether so much can be dissolved, or how much of it would be active in a real sample. In particular, one neutral dopant can't form a negative DX centre by taking another's electron.", "formula": "In27P26O", "nearest_dopants_apart_ang": 12.5, "vectors_ang": [[0.0, 8.829, 8.829], [8.829, 0.0, 8.829], [8.829, 8.829, 0.0]]}, "structure": {"method": "r²SCAN in VASP 6.6.1 (our patched build), on a k-mesh of 3×3×3, through Γ, with our own optimiser. PBEsol first relaxed 6 starts with no symmetry in a cell of 64 atoms: the dopant on its site, with its neighbours moved out or in, with a bond broken in either of two ways, and shaken. r²SCAN then relaxed the lowest few there, each with the symmetry that it nearly had, and the best once more with no symmetry and a bond stretched. The lowest, and up to three others that might be lower at this concentration, were then relaxed in this cell. A form with less symmetry is taken only if it's lower by about 0.03 eV. In r²SCAN, a dopant whose valence differs from the replaced atom's began with a moment, and unless one is given lost it, or was lower without it. A hybrid's own relaxation, which wasn't run, might trap a carrier that this leaves free.", "site": "P site, beside 4 In", "point_group": "-43m", "keeps_the_site's_symmetry": true, "dopant's_move_ang": 0.0, "bonds_ang": ["In 2.318", "In 2.318", "In 2.318", "In 2.318"], "the_replaced_atom's_bonds_ang": ["In 2.549", "In 2.549", "In 2.549", "In 2.549"], "atoms_near_the_dopant_ang": ["O 0.000 0.000 0.000", "In -1.338 1.339 1.339", "In 1.339 -1.338 1.339", "In -1.338 -1.338 -1.339", "In 1.339 1.339 -1.339", "P 2.906 2.906 -0.007", "P -2.906 -2.906 -0.007", "P 2.906 -0.007 2.906", "P 0.007 -2.906 2.906", "P -2.906 -0.007 -2.906", "P 0.007 2.906 -2.906", "P -0.007 2.906 2.906", "P -2.906 0.007 2.906", "P -2.906 2.906 0.007", "P -0.007 -2.906 -2.906", "P 2.906 0.007 -2.906", "P 2.906 -2.906 0.007"]}, "lattice_strain": {"method": "r²SCAN in VASP 6.6.1 (our patched build): the doped cell's stress, less the undoped cell's and corrected for the plane waves' cutoff and the forces left on its atoms, over the host's stiffness. This is the strain that would free the cell, to first order, averaged over the dopant's orientations. It includes the free carriers' own effect. The bands below are at the undoped lattice, and the gap's further change is the undoped host's under this strain, in r²SCAN.", "known_error": "Against measured lattices, for 17 dopants in Si, Ge, diamond, GaAs, GaSb and two oxides, the median error in the strain over the dopants' density was 0.25 Å³, or 9%, with every sign right, which passed our check. In those oxides, Nb's in SrTiO₃ was 1% too large, and Sn's in In₂O₃ 37% too small. It has no layered host.", "mean_linear_strain_percent": -0.424, "linear_strain_over_the_dopants'_density_ang3": -5.83, "gap's_further_change_eV": 0.074}, "bands": {"method": "Each method is a self-consistent run in VASP 6.6.1 (our patched build) on the structure above, with a Gaussian smearing of 0.08 eV and no spin–orbit coupling. Our own script unfolds its orbitals by projecting them on the host's Bloch states. A doped cell's band edge is where most of the weight of the host's edge state has gone, so the dopant's own states may lie in the gap beyond it. Where the dopant splits degenerate states, an edge or valley is the mean of those that fold onto one k-point of the cell. Changes are from the same cell with no dopant, and an edge's own shift is against the mean potential at the cores of the host's atoms beyond the dopant's neighbours. A share on an atom is that of the weight within all the atoms' spheres. Carriers count as free where over half of their orbital (or 35%, if that gives a whole number of them) lies on the host's few states nearest the edge, or nearly all on its nearest dozen, and the edge itself holds some. Two filled orbitals that share one such state evenly count as one. The plane waves reach 430 eV, with the PAW files In_d_GW, O_GW and P_GW. Levels are from the doped cell's valence edge, and their ranges are over the k-points that were run. The dopant's own are the states with over a quarter of their weight on it, within the energies that were looked at. For these levels, an edge that isn't well defined is taken as the undoped cell's, aligned by the potential at the cores, or, in a cell with no free carriers or partly filled band, as its lowest empty level, if that is higher.", "known_error": "Which of a dopant's carriers are bound, and its own levels, weren't checked against measurements, and one dopant in a cell can't be a mixture of charge states. Mo on 6.25% of In₂O₃'s In sites has no free electrons here in HSE06, though measured Mo-doped films have 2 to 5×10²⁰ cm⁻³. In our tests on F in ZnO and Al in Si, a cutoff of 620 eV with finer grids moved the meta-GGAs' change of gap, Fermi level and mass by at most 1%. For Al in 54 atoms of Si, a finer k-mesh moved HSE06's by 3%, 1% and under 1%. The array's shape matters. For 147 dopants in two shapes of cell, scaled to one concentration, r²SCAN's change of gap differed by a median of 0.012 eV (28% of it), and for one in ten by over 0.04 eV, or more than its own size. ", "HSE06, a screened hybrid": {"k_mesh": "2×2×2, through Γ", "spin": "It was run without spin.", "outcome": "The dopant mixes so strongly with the host's conduction band that its electrons are neither clearly free nor clearly bound, so they are given no number, Fermi level or mass.", "undoped_gap_eV": 1.406, "conduction_edge": {"note": "It isn't well defined, since the dopant spreads its weight over levels that lie well apart.", "split_between": [{"shift_eV": -1.146, "weight_percent": 37}, {"shift_eV": 0.349, "weight_percent": 59}]}, "valence_edge": {"shift_eV": -0.061, "weight_kept_percent": 93, "on_the_dopant_percent": 0.7}, "impurity_bands_in_the_gap": [{"range_at_its_few_k_points_eV": [0.32, 1.59], "on_the_dopant_percent": 7, "on_its_neighbours_percent": 40, "can_hold_electrons": 2}], "energies_looked_at_eV": [-1.1, 4.7], "notes": ["Its k-mesh is too coarse to give a wide band's mean level or filling, and may part one such band into several entries."]}, "r²SCAN, a meta-GGA": {"k_mesh": "6×6×6, through Γ", "spin": "It was run without spin.", "outcome": "The dopant mixes so strongly with the host's conduction band that its electrons are neither clearly free nor clearly bound, so they are given no number, Fermi level or mass.", "conduction_edge": {"note": "It isn't well defined, since the dopant spreads its weight over levels that lie well apart.", "split_between": [{"shift_eV": -1.051, "weight_percent": 36}, {"shift_eV": 0.326, "weight_percent": 59}]}, "valence_edge": {"shift_eV": -0.057, "weight_kept_percent": 93, "on_the_dopant_percent": 0.8}, "impurity_bands_in_the_gap": [{"mean_eV": 0.98, "range_eV": [0.09, 1.32], "filled_percent": 50, "on_the_dopant_percent": 7, "on_its_neighbours_percent": 41, "can_hold_electrons": 2}], "energies_looked_at_eV": [-1.1, 4.2]}, "TASK, a meta-GGA made for band gaps": {"k_mesh": "6×6×6, through Γ", "spin": "It was run without spin.", "outcome": "The dopant mixes so strongly with the host's conduction band that its electrons are neither clearly free nor clearly bound, so they are given no number, Fermi level or mass.", "conduction_edge": {"note": "It isn't well defined, since the dopant spreads its weight over levels that lie well apart.", "split_between": [{"shift_eV": -1.333, "weight_percent": 29}, {"shift_eV": 0.254, "weight_percent": 65}]}, "valence_edge": {"shift_eV": -0.062, "weight_kept_percent": 93, "on_the_dopant_percent": 0.8}, "impurity_bands_in_the_gap": [{"mean_eV": 1.39, "range_eV": [0.56, 1.74], "filled_percent": 50, "on_the_dopant_percent": 8, "on_its_neighbours_percent": 39, "can_hold_electrons": 2}], "energies_looked_at_eV": [-1.1, 5.0]}, "LAK, a meta-GGA made for gaps and bonding": {"k_mesh": "6×6×6, through Γ", "spin": "It was run without spin.", "outcome": "The dopant mixes so strongly with the host's conduction band that its electrons are neither clearly free nor clearly bound, so they are given no number, Fermi level or mass.", "conduction_edge": {"note": "It isn't well defined, since the dopant spreads its weight over levels that lie well apart.", "split_between": [{"shift_eV": -1.208, "weight_percent": 31}, {"shift_eV": 0.285, "weight_percent": 64}]}, "valence_edge": {"shift_eV": -0.053, "weight_kept_percent": 93, "on_the_dopant_percent": 0.8}, "impurity_bands_in_the_gap": [{"mean_eV": 1.25, "range_eV": [0.45, 1.56], "filled_percent": 50, "on_the_dopant_percent": 7, "on_its_neighbours_percent": 43, "can_hold_electrons": 2}], "energies_looked_at_eV": [-1.0, 4.5]}}, "run_times": ["PBEsol relaxation of a doped cell in VASP, 6 runs (64 atoms): 142 to 516 s each on 16 vCPUs (AMD EPYC, Intel Xeon).", "r²SCAN relaxation of a doped cell in VASP, 3 runs (64 atoms): 1,261 to 4,995 s each on 32 vCPUs (AMD EPYC).", "r²SCAN relaxation of a doped cell in VASP (54 atoms): 1,902 s on 16 vCPUs (AMD EPYC).", "r²SCAN bands of the doped cell in VASP (54 atoms): 1,567 s on 32 vCPUs (Intel Xeon).", "r²SCAN stress of the doped cell in VASP (54 atoms): 3,022 s on 32 vCPUs (AMD EPYC).", "r²SCAN stress of the undoped cell in VASP (54 atoms): 2,323 s on 32 vCPUs (AMD EPYC).", "r²SCAN bands of the undoped cell in VASP (54 atoms): 1,540 s on 32 vCPUs (AMD EPYC).", "TASK bands of the doped cell in VASP (54 atoms): 1,655 s on 32 vCPUs (Intel Xeon).", "TASK bands of the undoped cell in VASP (54 atoms): 2,008 s on 32 vCPUs (AMD EPYC).", "LAK bands of the doped cell in VASP (54 atoms): 1,958 s on 32 vCPUs (AMD EPYC).", "LAK bands of the undoped cell in VASP (54 atoms): 1,651 s on 32 vCPUs (AMD EPYC).", "HSE06 bands of the doped cell in VASP (54 atoms): 13,090 s on 32 vCPUs (AMD EPYC).", "HSE06 bands of the undoped cell in VASP (54 atoms): 9,267 s on 32 vCPUs (AMD EPYC)."]}